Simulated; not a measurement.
{"formula": "Y2ScInS6", "space_group": "R3", "property": "point defect", "of": {"defect": "Sc on In's site"}, "method": {"name": "r²SCAN supercell at one k-point, searched from several starting structures in PBEsol, corrected for its size, and set against HSE06's band edges", "program": "VASP 6.6.1, with our DFT code for the band edges and the permittivity, and pydefect 0.10.1 for the correction"}, "notes": ["Charges from +4 to −2 were calculated, in a supercell of 50 atoms whose images lie 9.8 Å apart. There, at one mean-value k-point, away from Γ, VASP relaxed 21 defect structures with PBEsol, and then, with r²SCAN, the best at each charge that the defect held. A relaxation stops, often at its first step in the second functional, once it is predicted to gain under 4 meV more in the first or 8 meV in the second, and that gain is counted. One that runs out of steps may have up to 50 meV left. The size correction (after Kumagai and Oba) uses a static permittivity of 18 to 20 by axis.", "An electron that might trap itself beside it wasn't sought. Only the nearest neighbours are listed, so longer bonds may be left out.", "The remaining notes are on the crystal's structure and ground state.", "The gap in r²SCAN is typically 20 to 30% too narrow, by our tests."], "caution": "Some of these results are doubtful; see the notes after them.", "values": {"stable_charges": null, "transition_levels": null, "formation_energy_with_fermi_level_at_valence_band_top_eV": null, "formation_energy_with_fermi_level_in_mid_gap_eV": null}, "structure": {"cell": {"a": 6.731, "c": 17.961}, "sites": [["Y", "3a", 0, 0, 0], ["Y", "3a", 0, 0, 0.4954], ["Sc", "3a", 0, 0, 0.6978], ["In", "3a", 0, 0, 0.2024], ["S", "9b", 0.0415, 0.348, 0.7683], ["S", "9b", 0.0427, 0.684, 0.2684]], "relaxed_in": "r²SCAN", "starting_structure": "a calculated one from the Alexandria database"}, "ground_state": {"method": "r²SCAN", "program": "our DFT code", "energy_above_hull_meV_per_atom": 52, "magnetic_order": "none"}, "notes_on_the_results": {"notes": ["The band edges are HSE06's, by our DFT code, 2.6 eV apart. Aligned by the mean electrostatic potential, HSE06's valence-band top lies 0.36 eV below r²SCAN's, and its conduction-band bottom 0.22 eV above r²SCAN's, whose gap is 2.06 eV with the supercell's settings. Unless it is said below, a deep level stays put while those edges move, so its depth changes by that edge's shift.", "The defect's levels aren't settled, since at a charge of +4 the whole cell rearranged. Started from the same rearrangement, the perfect supercell gains nothing that matters in PBEsol, so the rearrangement is the defect's own, and reaches too far for this cell.", "The study goes on without counting those runs of the defect, so none of the numbers below is settled. That leaves no calculated state at a charge of +4, though one there may be stable. It may lie far lower, so any formation energy below may be far too high, and any charge beyond those that were calculated is a guess. As the Fermi level rises through the gap, the defect's charge goes from +1 to 0. (+1/0) lies 0.18 eV above the valence-band top and 2.46 eV below the conduction-band bottom: its hole traps itself on a pair of S that were 3.70 Å apart. That comes from the closed shell's own orbital, counted from the band edge, which avoids the self-interaction that spreads such a carrier. This level moves with that edge, so HSE06's shift is no part of its depth. This study doesn't try the perfect crystal, which may trap a hole as deeply by itself.", "At a charge of 0, it has 6 S at 2.57 to 2.67 Å, where In had 6 S at 2.57 to 2.74 Å. At a charge of +1 the defect has the trapped hole. It is shared by two S, which close from 3.70 to 3.08 Å and hold 41% and 30% of its orbital.", "Formation energy, not settled: −0.11 eV with the Fermi level in mid-gap (−0.29 eV at the valence-band top and −0.11 eV at the conduction-band bottom), under the conditions of growth that favour the defect most, with chemical potentials, counted from the elements at 0 K, of −3.99 eV for Sc and −0.38 eV for In, in equilibrium with solid In₂S₃ from the Materials Project, solid Y₂S₃ (structure by analogy) and solid YSc₃S₆ from our own calculations. Where the energy is below zero, the defect would form until it had moved the Fermi level. These energies put the crystal 52 meV per atom above its competing phases of other formulas, so it is taken as level with them, which narrows the chemical potentials' range or fixes them.", "At a charge of +1 the defect can capture an electron from the conduction-band bottom, which frees 2.46 eV. Its luminescence isn't settled, since its levels aren't, so these numbers are only for information. The atoms then move, by 4.9 amu^½ Å in mass-weighted distance, and give 0.91 eV to phonons, so the emission peaks at 1.55 eV. Of that relaxation, 0.17 eV is the correction for the cell's size, mostly for the ions' polarisation beyond it. The motion and its forces are only those within the cell. By the forces that set off that motion, the phonons' mean energy is 23 meV, and so the Huang–Rhys factor is 39. That makes the band 0.34 eV wide at half its height in the cold, and 0.53 eV at 300 K. The two states' parabolas cross 0.66 eV up, which is the classical barrier to capture without light. Any error in HSE06's gap passes into these energies.", "At a charge of +4 at least one starting structure didn't settle, or rearranged the whole cell, and is left out. Where Sc has a partly filled d or f shell, its levels are less sure, since r²SCAN misplaces such a shell.", "These further numbers aren't settled. A state at a charge of +4 isn't counted, since the whole cell rearranged. If it is counted, then by r²SCAN's own states, at +4, +3, +2 and 0, without the trapped one, (+4/0) lies 0.12 eV above the valence-band top."], "on_the_method": {"known_error": "This sort of defect wasn't checked systematically, but donors' levels deeper than 0.1 eV were 0.4 eV from measured ones on average, and anion vacancies' 0.6 eV; formation energies were 0.5 eV off for Schottky and Frenkel pairs, nearly all in halides, and a like calculation of neutral oxygen vacancies was 0.8 eV off."}}, "run_times": {"this_property": ["Our DFT code, r²SCAN single point (10 atoms, 50 k-points): 8 s on 4 vCPUs (Intel Xeon).", "Our DFT code, HSE06 single point with band energies (10 atoms, 50 k-points, bands at 2 k-points): 43 s on 16 vCPUs (AMD EPYC).", "Our DFT code, r²SCAN single point with band energies (10 atoms, 98 k-points, bands at 4 k-points): 13 s on 4 vCPUs (Intel Xeon).", "Our DFT code, r²SCAN DFPT Γ-point phonons, permittivity and Born charges with their ground state (10 atoms, 4×4×4 k-mesh, further k-points of its own for the field's response): 39 s on 16 vCPUs (Intel Xeon).", "pydefect, finite-size charge corrections, 26 runs: 2 to 4 s each on 4 vCPUs (AMD EPYC), summing to 69 s.", "Its runs, timed or not, include those on the perfect crystal, and any on an element, but not those behind its hull of competing phases."]}}